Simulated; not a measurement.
{"formula": "BaPd2In2Ga", "space_group": "P4/mmm", "property": "optical response and colour of a metal", "method": {"name": "r²SCAN", "program": "dft", "known_error": "In our tests on 21 metals, its reflectance near 633 nm missed the measured one by 4 percentage points in the median, but by 19 to 28 in copper, TiN and AuAl₂, and in an earlier test by 38 in VN."}, "notes": ["The spectrum is that of independent particles, without local fields or spin–orbit coupling. The free electrons' damping isn't calculated, but taken as 0.1 eV. The transitions between bands are smeared by 0.1 eV, and their lifetimes, which would smooth peaks and dips, are left out.", "A reflectance is a flat surface's at normal incidence, and the colour is that of its mirror reflection in daylight. They and ε are means over polarisations. The film is free-standing and has that mean ε, and the sunlight is AM1.5G. The sphere is far smaller than the wavelength, and a value for a range is a mean over photon energy.", "The lowest plasmon is taken as the first energy at which ε₁ rises through zero with an ε₂ under 2, or under 5 if that zero is sharp. The strongest peak of energy loss can lie far higher. Over 8 eV ε₁ often grazes zero, so the plasmon can be many eV wide, and another zero could have counted. Its energy hasn't been tested against measurement."], "structure": {"cell": {"a": 4.783, "c": 6.389}, "sites": [["Ba", "1a", 0, 0, 0], ["Pd", "2e", 0, 0.5, 0.5], ["In", "2h", 0.5, 0.5, 0.2558], ["Ga", "1b", 0, 0, 0.5]], "relaxed_in": "r²SCAN", "starting_structure": "a calculated one from the Alexandria database"}, "values": {"unscreened_plasma_energy_of_free_electrons_eV": 4.2, "least_unscreened_plasma_energy_over_polarisations_eV": 2.73, "polarisation_of_plasmon_and_onset": "across c", "lowest_plasmon_eV": 10.84, "interband_onset_eV": null, "reflectance_percent": {"450 nm": 52, "550 nm": 60, "633 nm": 59, "650 nm": 58}, "permittivity_at_633_nm": {"ε1": -1.4, "ε2": 21}, "interband_ε2": {"0.5 eV": 34, "0.75 eV": 34, "1 eV": 37, "1.25 eV": 20, "1.5 eV": 15, "2 eV": 21, "3 eV": 7.1, "5 eV": 5.2}, "plasmonic_quality_−ε1/ε2_at_633_nm": 0.07, "colour_CIELAB": {"L*": 82, "a*": -4, "b*": 7, "C*": 8}, "sunlight_absorbed_by_an_opaque_piece_percent": 40, "daylight_through_a_10_nm_film_percent": 26, "width_of_hyperbolic_range_eV": 0.0, "absorption_of_a_small_sphere_in_water_um2_per_um3": {"400 to 700 nm": 25, "700 to 1350 nm": 6.1}, "mean_interband_ε2_from_800_to_2500_nm": 28}, "ground_state": {"method": "r²SCAN", "program": "dft", "energy_above_hull_meV_per_atom": 98, "magnetic_order": "none"}, "notes_on_the_results": {"notes": ["The free electrons' plasma energy is 4.20 eV (4.8 across c and 2.7 along c). The plasmon is given for light polarised across c, where the crystal conducts best. With the transitions between bands, the lowest plasmon lies at 10.84 eV, where that polarisation's ε₁ rises through zero and ε₂, with the free electrons' part, is 0.85.", "Up to 8 eV, the mean ε₂ of the transitions between bands has local peaks of 41 at 0.9 eV and 20 at 2.0 eV. For light polarised across c, the ε₂ of the transitions between bands is already over 1 at 0.3 eV, the lowest energy that is looked at, so no onset is given. A clear window, in which it stays under 1 just above the plasmon, is looked for only where the plasmon lies under 5 eV.", "At 633 nm, by axis, ε is −6.7 + 14i across c and 9.1 + 33i along c.", "The absorption of a small sphere of it in water has no strong, clear peak between 0.5 and 5 eV, but rises to 93 μm² per μm³ by 5 eV. The sphere's plasmon needs ε₁ near −3.5 and a small ε₂.", "From 6.62 eV to 7.64 eV, ε₁ is negative for one polarisation and positive for another, and that is the widest of several such stretches. But to count as hyperbolic it has to be larger in size than ε₂ in both, and no such range is 0.05 eV wide. Within that stretch it comes nearest at 6.84 eV, where ε is −1.1 + 3.6i across c and 0.39 + 2.6i along c."]}, "run_times": {"this_property": ["r²SCAN single point with independent-particle optics (6 atoms, 392 k-points, 196-point k-mesh for the optics, 101 bands, k·p interpolation between the k-points): 77 s on 4 vCPUs (Intel Xeon)."]}}